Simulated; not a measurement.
{"material": "amorphous SiO₂/largely crystalline HfO₂ with an oxide layer of 75% U and 25% Be", "family": "dipole layers between amorphous silica and largely crystalline hafnia", "design": {"dopant": "Be", "codopant": "U", "share": 75}, "added_cations_1e14_per_cm2": {"Be": 1.81, "U": 5.44}, "method": "Learned potentials made this structure. NEP89 quenched the two films, and PET-MAD relaxed them, and then, with every mass set to 25 u, melted the middle of the stack at 5000 K, held it at 3200 K for 4.5 ps, cooled it to 1400 K in 9 ps and then to 100 K, and relaxed it. r²SCAN at 500 eV (PAW, Γ point, dipole correction) then relaxed it for up to 12 steps, towards 0.12 eV/Å. Atoms tagged 0 stayed where the potentials put them, and those tagged 2 moved as one body. The undoped stacks' and crystalline oxides' values were calculated beforehand in the DFT code, with the same PAW files. A threshold shift is the vacuum step of a blank, which is the same stack with a layer of HfO₂, less this stack's.", "check_against_measurements": "This method missed its check: for six elements, differences between mean shifts were 0.32 V off, where 0.25 was allowed and predicting no change gives 0.44. That supports a large change's direction, and not its size. The other quantities are unchecked. No measured shift was compared for Be. No measured shift was compared for U.", "limits": "There is no silicon channel, gate metal or fixed charge, and the layer was put at the interface by hand. The potentials have no explicit long-range electrostatics. PET-MAD's energies favour large dipoles more than r²SCAN's do, so it probably exaggerates differences between layers. The slab's free faces can set its gap. The melt's height is fixed by an assumed volume for each oxide, which the added thickness mostly repeats.", "note": "This is one small glass. Its step scatters from glass to glass by 0.6 to 1.2 V, depending on the layer, so only the mean of many is a prediction. A state's shares are as the DFT code divides it among the atoms, and another division would give other shares.", "zero_of_the_shifts": "The blank only adds HfO₂ to HfO₂, which should shift nothing, yet its vacuum step lies 0.26 ± 0.05 V from that of the stack with no layer, for an unknown cause. So the zero of these shifts is unsure by about that much, and those from the blank were mostly more negative than the measured ones. This layer's mean shift is negative from the blank and positive from the stack with no layer, so the calculation doesn't show which way it moves a threshold.", "threshold_shift_of_all_cells_V": {"mean": -0.044, "standard_error": 0.062, "cells": 123, "mean_from_the_stack_with_no_layer": 0.228}, "r2SCAN": {"vacuum_step_hafnia_less_silica_eV": -2.049, "slab_gap_eV": 0.599, "highest_filled_state_shares": {"Si": 0.04, "O": 0.94, "Hf": 0.0, "U": 0.0, "Be": 0.02}, "lowest_empty_state_shares": {"Si": 0.0, "O": 0.1, "Hf": 0.0, "U": 0.9, "Be": 0.0}, "threshold_shift_V": 1.428, "largest_force_left_eV_per_angstrom": 0.118, "dopants": {"Be": {"effective_coordination_number": 2.86, "oxygen_bond_angstrom": 1.547, "share_of_its_oxygens_on_Si": 0.83, "share_of_its_oxygens_on_Hf": 0.0}, "U": {"effective_coordination_number": 4.71, "oxygen_bond_angstrom": 2.03, "share_of_its_oxygens_on_Si": 0.31, "share_of_its_oxygens_on_Hf": 0.45}}, "Si_O_Si_bridges": 41, "oxygens_on_one_Si": 14, "O_O_bonds": 0}, "structure_from_the_learned_potentials": {"cell_angstrom": [10.5, 10.5, 30.0], "elements": "Si O O Si Si O O O O Si O O O Si O Si O Si O O O O Si O Si Si Si Si O O Si O O O Si Si Si Si O O O O Si O O O Si O O O O O O O O Si O O O O O O O O O Si O Si O Si O Si O O O Hf O O Hf O Hf Hf Hf O O Hf Hf O Hf O O O Hf O Hf O O O O O Hf Hf O O Hf O Hf O O O O O O Hf Hf O O Hf O O O O O Hf O Hf O O O Hf O Hf O O O Hf Hf O O Hf O O O O O U O O O U U O Be U O O O O O O O Be O O O U O U O O O O", "tags": "0111101011101010110111000111001100110100100001010011111111011110001000012122112121212112222112111121222122111121111221221211222222122112121121211111111111111111111111111111", "positions_angstrom": [[6.169, 8.598, 8.519], [9.566, 0.004, 12.227], [10.248, 3.089, 9.883], [8.791, 10.059, 10.908], [8.96, 7.714, 14.503], [3.147, 6.063, 6.76], [3.534, 6.222, 10.728], [7.966, 6.501, 6.016], [4.88, 8.007, 9.433], [9.574, 10.454, 13.84], [7.791, 8.152, 15.594], [3.481, 0.656, 8.18], [7.642, 4.728, 12.27], [1.668, 5.991, 7.45], [8.162, 0.309, 14.504], [1.436, 3.488, 6.151], [1.282, 2.024, 11.74], [7.328, 3.328, 13.023], [7.749, 8.847, 8.71], [3.652, 3.66, 15.598], [5.301, 1.154, 10.181], [2.6, 8.777, 10.37], [9.06, 3.06, 6.496], [9.16, 4.525, 7.141], [2.323, 1.757, 8.367], [7.338, 6.33, 12.151], [2.345, 5.904, 11.823], [3.295, 7.491, 9.749], [2.502, 4.258, 5.138], [5.231, 5.897, 5.36], [8.575, 7.644, 9.537], [8.344, 7.217, 13.086], [0.892, 1.212, 8.889], [1.892, 6.64, 8.93], [6.234, 0.859, 11.461], [8.706, 2.816, 15.751], [6.396, 6.218, 6.504], [1.54, 1.051, 12.977], [6.425, 4.864, 7.441], [9.197, 1.808, 7.53], [5.828, 6.574, 12.662], [5.918, 7.503, 7.36], [6.14, 3.351, 6.864], [2.119, 2.193, 6.815], [5.834, 2.175, 7.934], [2.519, 2.9, 9.536], [3.899, 4.96, 5.787], [2.727, 1.552, 13.989], [10.445, 3.09, 5.556], [4.702, 3.563, 6.115], [5.929, 3.321, 13.848], [0.378, 0.711, 19.132], [1.482, 4.594, 11.348], [7.15, 2.128, 11.924], [2.422, 7.369, 16.954], [1.257, 3.19, 10.595], [3.873, 8.232, 13.078], [8.926, 0.717, 9.806], [7.493, 2.953, 5.982], [1.454, 7.199, 12.119], [7.654, 6.775, 10.585], [9.465, 8.643, 10.459], [7.189, 10.057, 11.23], [9.209, 6.753, 8.348], [0.376, 6.528, 6.529], [5.028, 0.92, 8.598], [9.975, 8.945, 14.297], [9.854, 1.72, 9.012], [5.696, 10.062, 8.098], [9.309, 6.097, 6.899], [1.32, 4.409, 7.511], [4.418, 6.731, 13.478], [7.308, 10.155, 23.044], [2.077, 6.253, 20.938], [2.054, 2.42, 24.81], [5.558, 3.791, 23.335], [5.753, 6.233, 20.58], [9.099, 8.778, 21.171], [3.81, 6.375, 24.438], [0.354, 8.719, 19.197], [2.058, 3.79, 23.337], [5.53, 10.048, 19.489], [9.057, 9.041, 23.337], [5.566, 1.015, 20.999], [5.56, 5.229, 24.861], [7.271, 2.184, 20.73], [0.334, 7.339, 20.695], [7.306, 7.629, 22.853], [0.31, 6.376, 24.438], [0.305, 7.628, 22.853], [9.058, 7.671, 24.811], [5.51, 8.735, 21.174], [2.051, 10.017, 19.596], [5.56, 10.48, 24.86], [2.011, 4.697, 19.336], [3.315, 5.586, 13.12], [8.087, 6.206, 18.41], [7.349, 3.713, 19.36], [2.055, 7.67, 24.813], [6.886, 5.44, 15.03], [2.057, 9.04, 23.339], [7.31, 6.376, 24.437], [3.802, 7.628, 22.854], [5.876, 4.494, 17.33], [0.308, 1.127, 24.435], [0.308, 10.154, 23.047], [0.309, 2.09, 20.761], [0.181, 3.393, 19.277], [9.035, 0.987, 20.866], [8.979, 6.221, 20.924], [0.304, 2.378, 22.851], [0.321, 5.912, 19.203], [2.077, 8.763, 21.183], [9.179, 4.703, 19.572], [7.354, 7.463, 20.8], [9.058, 10.479, 24.861], [3.801, 2.378, 22.852], [5.385, 4.603, 19.35], [0.31, 4.905, 23.048], [2.058, 10.478, 24.861], [2.018, 0.941, 21.049], [5.555, 2.421, 24.806], [3.719, 8.621, 19.138], [3.818, 7.279, 20.666], [2.061, 5.228, 24.862], [3.808, 1.127, 24.436], [9.055, 2.421, 24.807], [3.808, 4.904, 23.047], [5.556, 7.67, 24.809], [9.058, 3.792, 23.335], [0.308, 1.002, 14.077], [7.309, 1.127, 24.434], [3.807, 10.154, 23.047], [5.771, 7.142, 17.518], [4.533, 6.692, 15.113], [5.557, 9.042, 23.336], [3.789, 2.07, 20.75], [7.303, 2.38, 22.85], [9.074, 3.5, 21.253], [6.896, 10.146, 15.948], [9.059, 5.23, 24.861], [7.213, 0.831, 19.151], [7.309, 4.907, 23.045], [8.958, 4.332, 16.417], [5.232, 1.028, 15.392], [1.515, 2.725, 15.976], [3.004, 9.482, 15.527], [9.597, 6.48, 15.331], [8.622, 10.024, 17.308], [5.378, 3.018, 15.828], [7.424, 6.062, 16.617], [5.557, 9.773, 17.468], [2.006, 8.618, 11.773], [4.126, 7.944, 16.79], [2.052, 3.495, 21.115], [2.019, 10.044, 12.619], [7.278, 2.221, 16.321], [5.505, 9.079, 14.974], [3.762, 0.602, 19.286], [5.174, 0.432, 12.628], [2.279, 1.401, 16.935], [10.082, 5.076, 15.51], [1.768, 4.174, 17.412], [0.677, 4.138, 14.954], [8.522, 3.068, 14.134], [9.042, 10.087, 19.18], [5.503, 3.525, 21.168], [3.974, 10.13, 14.009], [3.84, 3.324, 19.167], [9.954, 2.008, 16.31], [7.31, 8.769, 19.308], [3.745, 5.868, 19.112]]}, "structure_after_r2SCAN": {"cell_angstrom": [10.5, 10.5, 30.0], "elements": "Si O O Si Si O O O O Si O O O Si O Si O Si O O O O Si O Si Si Si Si O O Si O O O Si Si Si Si O O O O Si O O O Si O O O O O O O O Si O O O O O O O O O Si O Si O Si O Si O O O Hf O O Hf O Hf Hf Hf O O Hf Hf O Hf O O O Hf O Hf O O O O O Hf Hf O O Hf O Hf O O O O O O Hf Hf O O Hf O O O O O Hf O Hf O O O Hf O Hf O O O Hf Hf O O Hf O O O O O U O O O U U O Be U O O O O O O O Be O O O U O U O O O O", "tags": "0111101011101010110111000111001100110100100001010011111111011110001000012122112121212112222112111121222122111121111221221211222222122112121121211111111111111111111111111111", "positions_angstrom": [[6.169, 8.598, 8.519], [9.558, -0.064, 12.228], [10.237, 3.084, 9.89], [8.81, 10.017, 10.883], [9.003, 7.588, 14.5], [3.147, 6.063, 6.76], [3.531, 6.236, 10.729], [7.966, 6.501, 6.016], [4.878, 8.002, 9.434], [9.604, 10.352, 13.833], [7.796, 8.016, 15.56], [3.481, 0.656, 8.18], [7.733, 4.631, 12.216], [1.668, 5.991, 7.45], [8.202, 0.209, 14.53], [1.436, 3.488, 6.151], [1.267, 1.994, 11.735], [7.427, 3.235, 12.966], [7.749, 8.847, 8.71], [3.78, 3.499, 15.485], [5.312, 1.13, 10.19], [2.574, 8.775, 10.312], [9.06, 3.06, 6.496], [9.16, 4.525, 7.141], [2.323, 1.757, 8.367], [7.395, 6.227, 12.123], [2.341, 5.887, 11.804], [3.29, 7.487, 9.718], [2.502, 4.258, 5.138], [5.231, 5.897, 5.36], [8.571, 7.632, 9.525], [8.382, 7.092, 13.092], [0.892, 1.212, 8.889], [1.892, 6.64, 8.93], [6.28, 0.798, 11.425], [8.812, 2.753, 15.71], [6.396, 6.218, 6.504], [1.548, 0.98, 12.924], [6.425, 4.864, 7.441], [9.197, 1.808, 7.53], [5.881, 6.403, 12.665], [5.918, 7.503, 7.36], [6.14, 3.351, 6.864], [2.119, 2.193, 6.815], [5.834, 2.175, 7.934], [2.517, 2.894, 9.544], [3.899, 4.96, 5.787], [2.769, 1.452, 13.922], [10.445, 3.09, 5.556], [4.702, 3.563, 6.115], [6.012, 3.195, 13.778], [0.424, 0.463, 19.119], [1.482, 4.574, 11.346], [7.246, 2.029, 11.884], [2.562, 7.232, 16.964], [1.25, 3.173, 10.588], [4.021, 8.162, 13.054], [8.954, 0.692, 9.81], [7.493, 2.953, 5.982], [1.459, 7.187, 12.111], [7.672, 6.742, 10.582], [9.49, 8.607, 10.443], [7.204, 9.978, 11.193], [9.209, 6.753, 8.348], [0.376, 6.528, 6.529], [5.028, 0.92, 8.598], [9.993, 8.842, 14.284], [9.854, 1.72, 9.012], [5.696, 10.062, 8.098], [9.309, 6.097, 6.899], [1.32, 4.409, 7.511], [4.474, 6.616, 13.454], [7.367, 9.866, 23.034], [2.129, 5.986, 20.925], [2.113, 2.131, 24.8], [5.617, 3.502, 23.325], [5.803, 5.968, 20.621], [9.151, 8.504, 21.139], [3.869, 6.086, 24.428], [0.388, 8.472, 19.195], [2.117, 3.501, 23.327], [5.579, 9.796, 19.514], [9.116, 8.752, 23.327], [5.615, 0.745, 20.992], [5.62, 4.94, 24.851], [7.322, 1.928, 20.727], [0.39, 7.07, 20.692], [7.365, 7.34, 22.843], [0.369, 6.087, 24.428], [0.364, 7.339, 22.843], [9.117, 7.382, 24.801], [5.572, 8.463, 21.158], [2.098, 9.77, 19.595], [5.619, 10.191, 24.85], [2.074, 4.466, 19.345], [3.308, 5.546, 13.102], [8.039, 5.997, 18.575], [7.406, 3.447, 19.359], [2.114, 7.381, 24.803], [6.918, 5.18, 15.11], [2.116, 8.751, 23.329], [7.369, 6.087, 24.427], [3.862, 7.339, 22.844], [5.942, 4.329, 17.359], [0.367, 0.838, 24.425], [0.367, 9.865, 23.037], [0.373, 1.843, 20.742], [0.257, 3.162, 19.264], [9.098, 0.711, 20.86], [9.063, 5.936, 20.974], [0.363, 2.089, 22.841], [0.365, 5.676, 19.184], [2.143, 8.489, 21.157], [9.228, 4.455, 19.572], [7.425, 7.161, 20.766], [9.117, 10.19, 24.851], [3.86, 2.089, 22.842], [5.446, 4.366, 19.381], [0.369, 4.616, 23.038], [2.118, 10.19, 24.851], [2.068, 0.672, 21.046], [5.614, 2.132, 24.796], [3.808, 8.388, 19.113], [3.88, 7.032, 20.651], [2.12, 4.939, 24.852], [3.867, 0.838, 24.426], [9.114, 2.132, 24.797], [3.867, 4.615, 23.037], [5.615, 7.382, 24.799], [9.117, 3.503, 23.325], [0.35, 0.894, 14.059], [7.368, 0.838, 24.424], [3.866, 9.865, 23.037], [5.877, 6.973, 17.488], [4.567, 6.578, 15.092], [5.616, 8.753, 23.326], [3.838, 1.814, 20.74], [7.362, 2.091, 22.84], [9.14, 3.216, 21.23], [6.992, 9.963, 15.96], [9.118, 4.941, 24.851], [7.276, 0.581, 19.153], [7.368, 4.618, 23.035], [9.045, 4.245, 16.445], [5.325, 0.908, 15.405], [1.597, 2.63, 15.906], [3.002, 9.394, 15.44], [9.666, 6.393, 15.346], [8.69, 9.842, 17.312], [5.504, 2.917, 15.761], [7.427, 5.92, 16.693], [5.608, 9.596, 17.463], [1.912, 8.592, 11.658], [4.196, 7.937, 16.682], [2.111, 3.224, 21.108], [2.038, 9.975, 12.559], [7.37, 2.18, 16.28], [5.476, 8.941, 15.051], [3.804, 0.363, 19.272], [5.26, 0.378, 12.635], [2.384, 1.312, 16.845], [10.16, 5.004, 15.542], [1.892, 3.995, 17.387], [0.728, 4.062, 14.939], [8.609, 2.992, 14.098], [9.093, 9.822, 19.213], [5.567, 3.248, 21.166], [3.993, 10.046, 13.928], [3.906, 3.089, 19.175], [10.036, 1.917, 16.277], [7.367, 8.534, 19.306], [3.816, 5.62, 19.14]]}, "run_times": ["melt and quench of 2 cells with the learned potential PET-MAD, 64 runs (172 atoms): 2,895 to 4,950 s each on 4 vCPUs (AMD EPYC, Intel Xeon).", "r²SCAN relaxation, 128 runs (172 atoms): 465 to 4,455 s each on 16 vCPUs (AMD EPYC, Intel Xeon).", "HSE06 single point, 4 runs (172 atoms): 569 to 924 s each on 16 vCPUs (AMD EPYC)."]}